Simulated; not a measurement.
{"formula": "SrH2", "space_group": "P6_3/mmc", "property": "Seebeck coefficient against doping and temperature", "of": {"carriers": "holes"}, "method": {"name": "Boltzmann equation at a constant relaxation time, on r²SCAN's bands with spin–orbit coupling", "program": "The DFT code and BoltzTraP2 26.3.1", "known_error": "In our only tests with gaps over 1 eV in r²SCAN, on three oxides and TiCoSb, whose gaps reach 2.2 eV, it fell short of all 14 measured coefficients, typically by a third."}, "notes": ["Each mass is that of one parabolic band with as many holes and the same conductivity or Seebeck coefficient.", "The values without an axis are for grains of all orientations side by side.", "While one sign of carrier conducts, the coefficient depends on how the relaxation time changes with energy, and not on its length. The second set of values has scattering in proportion to the density of states, which in doped crystals missed measurements by more, nearly always falling short, and sometimes had the wrong sign.", "The highest power factor is sought among the dopings of 10¹⁷ to 10²¹ per cm³ that give the coefficient the carriers' own sign, and leave the Fermi level within 0.5 eV of the gap.", "Doping only moves the Fermi level in the static crystal's bands, which is crude at 10²¹ per cm³. Phonon drag and polarons are left out, and whether the crystal can be so doped or so heated isn't calculated.", "The remaining notes are on the crystal's structure and ground state.", "A real form can lie above another if it is made at high pressure or temperature. DFT can also misrank two forms, as r²SCAN puts rutile above anatase, and hcp Co above bcc.", "The gap in r²SCAN is typically 20 to 30% too narrow, by our tests."], "caution": "Some of these results are doubtful; see the notes after them.", "structure": {"cell": {"a": 4.107, "c": 5.698}, "sites": [["Sr", "2c", "1/3", "2/3", 0.25], ["H", "2a", 0, 0, 0], ["H", "2d", "1/3", "2/3", 0.75]], "relaxed_in": "r²SCAN", "starting_structure": "a calculated one from the Materials Project"}, "values": {"net_doping_per_cm3": [1e+18, 1e+19, 1e+20, 1e+21], "seebeck_coefficient_microvolt_per_K": {"300 K": [423, 229, 72, null], "600 K": [505, 309, 128, null], "900 K": [554, 356, 168, null]}, "seebeck_coefficient_with_scattering_by_density_of_states_microvolt_per_K": {"300 K": [387, 196, 50, null], "600 K": [468, 272, 96, null], "900 K": [513, 316, 130, null]}, "seebeck_coefficient_by_axis_microvolt_per_K": {"a": {"300 K": [422, 228, 71, null], "600 K": [504, 307, 126, null], "900 K": [552, 355, 167, null]}, "c": {"300 K": [452, 256, 90, null], "600 K": [538, 340, 153, null], "900 K": [583, 385, 190, null]}}, "conductivity_over_relaxation_time_1e18_per_ohm_m_s": {"300 K": [0.079, 0.79, 7.5, null], "600 K": [0.076, 0.75, 7.2, null], "900 K": [0.072, 0.72, 6.9, null]}, "conductivity_over_relaxation_time_by_axis_1e18_per_ohm_m_s": {"a": {"300 K": [0.11, 1.1, 11, null], "600 K": [0.11, 1.1, 10, null], "900 K": [0.1, 1.0, 9.8, null]}, "c": {"300 K": [0.0086, 0.09, 1.1, null], "600 K": [0.011, 0.11, 1.2, null], "900 K": [0.012, 0.12, 1.3, null]}}, "undoped_seebeck_coefficient_microvolt_per_K": {"900 K": 79}, "undoped_seebeck_coefficient_with_scattering_by_density_of_states_microvolt_per_K": {"900 K": 618}, "undoped_seebeck_coefficient_by_axis_microvolt_per_K": {"a": {"900 K": 341}, "c": {"900 K": -919}}, "undoped_conductivity_over_relaxation_time_1e18_per_ohm_m_s": {"900 K": 0.00011}, "undoped_conductivity_over_relaxation_time_by_axis_1e18_per_ohm_m_s": {"a": {"900 K": 0.00013}, "c": {"900 K": 6.7e-05}}, "undoped_carriers_of_each_sign_per_cm3": {"900 K": 820000000000000.0}, "fermi_level_below_the_valence_band_top_eV": {"300 K": [-0.06, 0.0, 0.13, null], "600 K": [-0.18, -0.06, 0.11, null], "900 K": [-0.32, -0.13, 0.09, null]}, "conductivity_mass_in_electron_masses": {"300 K": [0.36, 0.36, 0.38, null], "600 K": [0.37, 0.37, 0.39, null], "900 K": [0.39, 0.39, 0.41, null]}, "seebeck_mass_in_electron_masses": {"300 K": [0.58, 0.57, 0.53, null], "600 K": [0.55, 0.55, 0.53, null], "900 K": [0.53, 0.53, 0.52, null]}, "highest_power_factor_over_relaxation_time_1e10_W_per_m_K2_s": {"300 K": 4.9, "600 K": 12, "900 K": 20}, "doping_at_that_power_factor_per_cm3": {"300 K": 3e+19, "600 K": 7e+19, "900 K": 1e+20}, "seebeck_coefficient_at_that_power_factor_microvolt_per_K": {"300 K": 147, "600 K": 149, "900 K": 152}, "gap_of_these_bands_eV": 1.81}, "ground_state": {"method": "r²SCAN", "program": "dft", "energy_above_hull_meV_per_atom": 45, "magnetic_order": "none"}, "notes_on_the_results": {"notes": ["The bands have a gap of 1.81 eV, against a gap of 1.82 eV without spin–orbit coupling.", "Within 0.3 eV of their top, the valence bands have maxima at Γ (one valley).", "The sums count the calculated bands' states within 1.2 eV of the band edges, with BoltzTraP2's limit on the Fermi function's argument (fd._FD_XMAX) set to 60. For the second set, our script finds the mean squared velocity at each energy in bins of 0.005 meV, on up to eight randomly shifted k-meshes.", "BoltzTraP2 interpolated the bands from 94 k-points that symmetry leaves distinct, and misses further points near the edges by about 1 meV. As a check, the sums were repeated with those further points in the interpolation, with other random shifts. That changes the given tables of Seebeck coefficients and conductivities by 3% or less, with a coefficient's size taken as at least 86 μV/K and at most 500.", "The undoped values hang on the gap, and the coefficient above all on the assumption that electrons and holes have the same relaxation time. At 900 K they hold only for a perfect crystal, since a real one's defects can outnumber so few carriers. At 300 and 600 K so few carriers cross the gap that they aren't given.", "A null Seebeck coefficient at one doping is where the Fermi level would lie over 0.5 eV beyond the gap, which wasn't calculated.", "The remaining notes are on the crystal's structure and ground state.", "The crystal lies 45 meV per atom above another structure of this formula, a measured one (COD 4030810) in space group Pnma."]}, "run_times": {"this_property": ["r²SCAN+SOC single point with band energies, 2 runs (6 atoms, 144 k-points): 7 s (bands at 15 k-points) and 13 s (bands at 48 k-points) on 4 vCPUs (Intel Xeon).", "r²SCAN+SOC single point with band energies (6 atoms, 144 k-points, bands at 71 k-points): 5 s on 16 vCPUs (Intel Xeon).", "BoltzTraP2, band interpolation and Boltzmann transport, 2 runs (6 atoms, 4 bands): 13 s (134 irreducible k-points) and 14 s (94 irreducible k-points) on 4 vCPUs (AMD EPYC).", "BoltzTraP2, band interpolation and search for valleys (6 atoms, 4 bands, 94 irreducible k-points): 4 s on 4 vCPUs (AMD EPYC).", "Together these used 4.7 vCPU-minutes."]}}